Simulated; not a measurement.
{"formula": "Y6Au2Se", "space_group": "P2_1/c", "property": "orbital make-up of the electronic states", "method": {"name": "r²SCAN, with Löwdin's projections of the states", "program": "our DFT code", "known_error": "In our tests on 61 crystals, our DFT code and VASP agreed within 0.05 eV on a centre and 1 point on a share nine times in ten, but another choice of orbitals often changes a share by 10 to 60% of itself, and typically moves a centre by 0.1 eV, or by 0.3 for an early metal's d and 0.7 for a metal's p."}, "notes": ["Our DFT code projects the states on free atoms' orbitals, made orthogonal by Löwdin's method, and our own script averages over energy, so counts and shares are approximate.", "A shell's centre is the mean energy of the middle 80% of its filled states, over all its element's atoms, and its marks are the means around their 10% and 90% points. Its count includes its share of the bonds, so a formally empty shell has one too.", "Energies are from the Fermi level, and states are counted down to −12 eV, or −17 for Y 4d and Se 4p. A shell may have gaps between its marks, so its centre is a mean and needn't be a level. Weight in a distant band can pull a mark far out, and the centre too.", "Densities of states are of both spins, and are converged to about 5%, except beside narrow peaks and in dips. Those at the Fermi level are averaged over about 0.1 eV, so beside a steep edge they take in its tail.", "The rest of the states lies in shells that aren't named, such as most elements' outer s, or in no orbital, as between the atoms. Most metals' empty p shells aren't projected on, so their neighbours' counts and shares take in part of that weight.", "The d shell of Y is wide enough to take in part of the neighbours' states, so its weight in the filled states and at the Fermi level can be too high.", "These states are calculated without spin–orbit coupling, which would split Au 5d and Se 4p."], "caution": "The crystal's structure or ground state is in some doubt; see the notes after the results.", "structure": {"cell": {"a": 6.623, "b": 7.413, "c": 11.962, "beta": 120.84}, "sites": [["Y", "4e", 0.1066, 0.0399, 0.2593], ["Y", "4e", 0.2425, 0.6658, 0.0685], ["Y", "4e", 0.4085, 0.1968, 0.0699], ["Au", "4e", 0.3252, 0.1121, 0.7645], ["Se", "2a", 0, 0, 0]], "relaxed_in": "r²SCAN", "starting_structure": "a calculated one from the Alexandria database"}, "values": {"filled_shells": {"Y 4d": {"electrons_per_atom": 2.0, "centre_eV": -1.68, "lower_mark_eV": -5.2, "upper_mark_eV": -0.2}, "Au 5d": {"electrons_per_atom": 9.5, "centre_eV": -5.11, "lower_mark_eV": -5.4, "upper_mark_eV": -4.8}, "Se 4p": {"electrons_per_atom": 4.6, "centre_eV": -4.72, "lower_mark_eV": -5.6, "upper_mark_eV": -3.2}}, "states_at_the_fermi_level_per_eV_per_atom": 0.76, "mean_states_per_eV_per_atom_in_ranges_from_the_fermi_level": {"−1.5 to 0 eV": 0.8, "−0.3 to 0 eV": 0.86, "0 to 0.3 eV": 0.69, "0 to 1.5 eV": 0.89}, "shares_at_the_fermi_level_percent": {"Y 4d": 76, "Au 5d": 2, "Se 4p": 1, "the rest": 21}, "states_at_the_fermi_level_per_eV_per_atom_of_its_element": {"Y 4d": 0.87, "Au 5d": 0.061, "Se 4p": 0.043}}, "ground_state": {"method": "r²SCAN", "program": "our DFT code", "energy_above_hull_meV_per_atom": 49, "magnetic_order": "ferromagnetic", "kind_of_order_is_decided_in_this_method": false}, "notes_on_the_results": {"notes": ["Within 1.5 eV of the Fermi level the density of states, per eV and atom and averaged over about 0.1 eV, is highest (1.10) at −0.50 eV. Within 1.5 eV of the Fermi level it is lowest (0.50) at −1.15 eV.", "The remaining notes are on the crystal's structure and ground state.", "DFT often gives a metal weak moments that the real one lacks, so this one's may not be real."]}, "run_times": {"this_property": ["Our DFT code, r²SCAN single point with density of states, 2 runs (18 atoms, 630-point k-mesh for the density of states, spin-polarised): 10 min (120 k-points) and 13 min (384 k-points) on 16 vCPUs (Intel Xeon)."]}}